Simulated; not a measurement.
{"formula": "Sc5Pd4Si6", "space_group": "Immm", "property": "surface energy and work function", "of": {"face": "(0 0 1)", "termination": "Sc, with 2 Pd at 0.78 Å beneath it as cut"}, "method": {"name": "r²SCAN on a slab", "program": "dft", "known_error": "In our r²SCAN tests, work functions were 0.2 eV too low on average and up to 0.7 (37 faces of 16 crystals), and five elements' mean surface energies within 21% of measurement; compounds' are untested."}, "notes": ["The surface stress is rough: in our test on one face of a metal, it went from 0.8 to 1.9 N/m with the mesh and the thickness.", "The slab is bare and stoichiometric. A learned potential (PET-OMat) chose its cut and starting positions, from which r²SCAN relaxed it. A reconstruction may have been missed, and no other thickness was tried."], "structure": {"cell": {"a": 3.983, "b": 9.465, "c": 13.208}, "sites": [["Sc", "2a", 0, 0, 0], ["Sc", "4h", 0, 0.1714, 0.5], ["Sc", "4i", 0, 0, 0.2725], ["Pd", "8l", 0, 0.2674, 0.1687], ["Si", "4j", 0.5, 0, 0.4114], ["Si", "8l", 0, 0.3761, 0.3532]], "relaxed_in": "r²SCAN", "starting_structure": "a measured one from the Crystallography Open Database", "slab": {"atoms": 30, "thickness_A": 13.2, "surface_cell": {"a": 3.98, "b": 9.46, "gamma": 90.0}}}, "values": {"surface_energy_J_per_m2": 1.84, "work_function_eV": 3.46, "tensile_surface_stress_averaged_over_directions_N_per_m": 2.1, "outer_atoms_move_out_from_slab_middle_A": {"Sc": -0.1}}, "ground_state": {"method": "r²SCAN", "program": "dft", "energy_above_hull_meV_per_atom": 0, "magnetic_order": "none"}, "notes_on_the_results": {"notes": ["The cut breaks 21.2 Sc–Si (2.85 Å), 10.6 Pd–Pd (2.95 Å), 10.6 Pd–Si (2.65 Å), 10.6 Sc–Pd (2.88 Å) and 5.3 Sc–Sc (3.60 Å) bonds per nm², for the two new faces together."]}, "run_times": {"this_property": ["The learned potential PET-OMat, first guess at the structure, which DFT may not use (15 atoms): 7 s on 4 vCPUs (AMD EPYC).", "The learned potential PET-OMat, screening and relaxations of candidate slabs, 3 runs (at most 112 atoms): from 38 s (1 face) to 4.1 min (15 faces) on 16 vCPUs (AMD EPYC), summing to 6.0 min.", "r²SCAN relaxation in a fixed cell, 3 runs (cell with vacuum): from 38 s (30 atoms, 40 k-points, 5 steps) to 91 s (30 atoms, 50 k-points, 6 steps) on 16 vCPUs (AMD EPYC), summing to 3.5 min.", "r²SCAN single point, 6 runs: from 35 s (30 atoms, 84 k-points, cell with vacuum) to 2.1 min (90 atoms, 30 k-points, cell with vacuum) on 16 vCPUs (AMD EPYC), summing to 7.9 min.", "Together these used 4.7 vCPU-hours.", "These runs were for 3 cuts of its faces together."]}}